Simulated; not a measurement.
{"formula": "VFe5Ni6", "space_group": "C2/m", "property": "electric field gradients and quadrupole couplings", "method": {"name": "r²SCAN", "program": "our DFT code", "known_error": "In our tests on 74 crystals, none a known magnet or with a U, 83 quadrupole couplings lay typically 10% from the measured ones, but small ones can be far off, and in four salts with nearly degenerate d orbitals Fe's Mössbauer splittings were mostly 1.6 to 3 times too large."}, "notes": ["The gradients are for atoms at rest. Vzz is the tensor's principal value of largest size. A coupling is the size of eQVzz/h, for the isotope's tabulated quadrupole moment Q (Stone, IAEA, INDC(NDS)-0833, 2021). A site's number counts its element's sites in the structure's order.", "The gradients are those of the magnetic state, whose order, uneven filling of the orbitals or slight distortion can give a site a gradient or an asymmetry that the structure's symmetry forbids. Where it makes a site's atoms differ, the largest is given. An NQR line leaves out the hyperfine field of that order, which would split it.", "The remaining notes are on the crystal's structure and ground state.", "r²SCAN puts the magnetic metals Cr, Fe and Co too low in energy beside many of their compounds, so one that has been made can seem unstable, most of all where that element is among its competing phases.", "r²SCAN can give a metal moments that are too large, or that the real one lacks, and can choose the wrong order."], "caution": "Some of these results are doubtful; see the notes after them.", "values": {"sites": {"V": {"Vzz_1e21_V_per_m2": -0.6, "asymmetry": 0.13, "Vzz_axis": "towards a neighbouring Fe", "isotope": "51V", "quadrupole_coupling_size_MHz": 0.749, "highest_NQR_line_MHz": 0.16}, "Fe1": {"Vzz_1e21_V_per_m2": -3.25, "asymmetry": 0.09}, "Fe2": {"Vzz_1e21_V_per_m2": -2.49, "asymmetry": 0.71}, "Fe3": {"Vzz_1e21_V_per_m2": 3.53, "asymmetry": 0.3}, "Ni1": {"Vzz_1e21_V_per_m2": -1.34, "asymmetry": 0.72, "isotope": "61Ni", "quadrupole_coupling_size_MHz": 5.24, "highest_NQR_line_MHz": 2.84}, "Ni2": {"Vzz_1e21_V_per_m2": 1.3, "asymmetry": 0.8, "isotope": "61Ni", "quadrupole_coupling_size_MHz": 5.09, "highest_NQR_line_MHz": 2.8}}}, "structure": {"cell": {"a": 12.33, "b": 5.008, "c": 4.377, "beta": 90.48}, "sites": [["V", "2a", 0, 0, 0], ["Fe", "2b", 0, 0.5, 0], ["Fe", "4i", 0.1661, 0, 0.3331], ["Fe", "4i", 0.3338, 0, 0.6704], ["Ni", "4h", 0, 0.2518, 0.5], ["Ni", "8j", 0.1671, 0.2508, 0.831]], "relaxed_in": "r²SCAN", "starting_structure": "a calculated one from the Alexandria database"}, "ground_state": {"method": "r²SCAN", "program": "our DFT code", "energy_above_hull_meV_per_atom": 20, "magnetic_order": "ferrimagnetic"}, "notes_on_the_results": {"notes": ["At V, a coarser mesh of k-points changes the gradient by 7%.", "By Löwdin's projections, V's d orbitals hold 3.96 electrons, and dxy + dx²−y² − (dxz + dyz)/2 − dz² is −0.04, with z along the axis of Vzz. These counts move charge from anions to cations, so they compare only between sites with like neighbours, and to about 0.03 electron. A positive imbalance makes Vzz more positive, but uneven p orbitals, which aren't counted, often outweigh it.", "The gradient at Ni1 and Ni2 is less sure than the known error says. In our repeats of gradients over 0.3 × 10²¹ V/m² that passed our other checks, our DFT code's and VASP's sizes differed by over a quarter at 17 of 48 sites of Ni and 12 of 44 of Ir, against 4% of all others.", "At Fe1, Fe2, Fe3, Ni1 and Ni2, a coarser mesh of k-points may change the gradient by up to a quarter, or by 0.04 × 10²¹ V/m² where it is small."]}, "run_times": {"this_property": ["Our DFT code, r²SCAN single point with electric field gradients, 2 runs (12 atoms, spin-polarised): 80 s (640 k-points) and 2.7 min (1,408 k-points) on 16 vCPUs (AMD EPYC).", "Our DFT code, r²SCAN single point (12 atoms, 640 k-points, spin-polarised): 2.0 min on 16 vCPUs (AMD EPYC).", "Together these used 97 vCPU-minutes."]}}